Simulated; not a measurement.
{"formula": "ScRhSi2", "space_group": "Pnma", "property": "orbital make-up of the electronic states", "method": {"name": "r²SCAN, with Löwdin's projections of the states", "program": "our DFT code", "known_error": "In our tests on 61 crystals, our DFT code and VASP agreed within 0.05 eV on a centre and 1 point on a share nine times in ten, but another choice of orbitals often changes a share by 10 to 60% of itself, and typically moves a centre by 0.1 eV, or by 0.3 for an early metal's d and 0.7 for a metal's p."}, "notes": ["Our DFT code projects the states on free atoms' orbitals, made orthogonal by Löwdin's method, and our own script averages over energy, so counts and shares are approximate.", "A shell's centre is the mean energy of the middle 80% of its filled states, over all its element's atoms, and its marks are the means around their 10% and 90% points. Its count includes its share of the bonds, so a formally empty shell has one too.", "Energies are from the Fermi level, and states are counted down to −12 eV, or −17 for Sc 3d and Si 3p. A shell may have gaps between its marks, so its centre is a mean and needn't be a level. Weight in a distant band can pull a mark far out, and the centre too.", "Densities of states are of both spins, and are converged to about 5%, except beside narrow peaks and in dips. Those at the Fermi level are averaged over about 0.1 eV, so beside a steep edge they take in its tail.", "The rest of the states lies in shells that aren't named, such as most elements' outer s, or in no orbital, as between the atoms. Most metals' empty p shells aren't projected on, so their neighbours' counts and shares take in part of that weight.", "The d shell of Sc is wide enough to take in part of the neighbours' states, so its weight in the filled states and at the Fermi level can be too high."], "structure": {"cell": {"a": 6.308, "b": 4.025, "c": 9.52}, "sites": [["Sc", "4c", 0.2391, 0.25, 0.3179], ["Rh", "4c", 0.0837, 0.25, 0.5991], ["Si", "4c", 0.2324, 0.25, 0.0284], ["Si", "4c", 0.4556, 0.25, 0.6579]], "relaxed_in": "r²SCAN", "starting_structure": "a measured one from the Crystallography Open Database"}, "values": {"filled_shells": {"Sc 3d": {"electrons_per_atom": 2.0, "centre_eV": -2.65, "lower_mark_eV": -7.3, "upper_mark_eV": -0.6}, "Rh 4d": {"electrons_per_atom": 8.4, "centre_eV": -3.53, "lower_mark_eV": -5.8, "upper_mark_eV": -1.5}, "Si 3p": {"electrons_per_atom": 2.9, "centre_eV": -4.21, "lower_mark_eV": -8.2, "upper_mark_eV": -1.2}}, "states_at_the_fermi_level_per_eV_per_atom": 0.17, "mean_states_per_eV_per_atom_in_ranges_from_the_fermi_level": {"−1.5 to 0 eV": 0.42, "−0.3 to 0 eV": 0.15, "0 to 0.3 eV": 0.18, "0 to 1.5 eV": 0.42}, "shares_at_the_fermi_level_percent": {"Sc 3d": 42, "Si 3p": 26, "Rh 4d": 18, "the rest": 14}, "states_at_the_fermi_level_per_eV_per_atom_of_its_element": {"Sc 3d": 0.28, "Rh 4d": 0.12, "Si 3p": 0.086}}, "ground_state": {"method": "r²SCAN", "program": "our DFT code", "energy_above_hull_meV_per_atom": 0, "magnetic_order": "none"}, "notes_on_the_results": {"notes": ["Within 1.5 eV of the Fermi level the density of states, per eV and atom and averaged over about 0.1 eV, is highest (0.84) at the upper end of that range. Within 1.5 eV of the Fermi level it is lowest (0.14) at −0.15 eV."]}, "run_times": {"this_property": ["Our DFT code, r²SCAN single point with density of states (16 atoms, 216 k-points, 1,232-point k-mesh for the density of states): 21 s on 16 vCPUs (AMD EPYC)."]}}